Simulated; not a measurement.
{"formula": "Cr(BF4)F", "space_group": "C2/c", "property": "dielectric response", "method": {"name": "r²SCAN+U (U = 1 eV on Cr) finite displacements for the vibrations and the Born charges, by forces and Berry phases, and HSE06 perturbation theory for the electronic permittivity, at 0 K, in its magnetic order", "program": "dft", "known_error": "In our tests of this method on magnetic insulators in which HSE06 gave a value, most of them with a U, the electronic permittivity was typically 5% from the measured one (12 crystals, whose mean errors reached 10%), and the static one typically 7% (15, many measured at room temperature, whose mean errors reached 21%)."}, "notes": ["Perturbation theory here doesn't take r²SCAN with spin, so the electronic permittivity is HSE06's, on the same structure.", "The indices and the reflectance, at normal incidence, hold well below the gap and above the vibrations, and the polarisability is by Clausius and Mossotti's relation. A single permittivity is a mean over directions, and the single index and the reflectance follow from the mean electronic permittivity. The principal indices are listed lowest first, and the birefringence is their spread.", "Tensors have x along a and y in the plane of a and b, and a Born tensor is that of the atom at its site's listed position, with a row for each direction of the field. An element's sites are numbered in the structure's order.", "The listed frequencies are harmonic, at Γ and transverse, with each degenerate set given once. Stability away from Γ wasn't calculated.", "The remaining notes are on the crystal's structure and ground state.", "In our tests on five chlorides and bromides, the gap in r²SCAN with a U was up to 1.5 eV too narrow. We have tested no fluoride, whose gap may be several eV too narrow.", "r²SCAN+U can choose the wrong magnetic order, or give one to a crystal that really has none."], "caution": "The crystal's structure or ground state is in some doubt; see the notes after the results.", "structure": {"cell": {"a": 7.384, "b": 8.145, "c": 7.166, "beta": 117.02}, "sites": [["Cr", "4a", 0, 0, 0], ["B", "4e", 0, 0.3331, 0.25], ["F", "4e", 0, 0.9099, 0.25], ["F", "8f", 0.0798, 0.23, 0.1448], ["F", "8f", 0.1552, 0.4279, 0.3953]], "relaxed_in": "r²SCAN+U (U = 1 eV on Cr)", "starting_structure": "a calculated one from the Alexandria database"}, "values": {"static_permittivity": 3.71, "electronic_permittivity": 1.87, "ionic_permittivity": 1.83, "refractive_index": 1.37, "principal_refractive_indices": [1.354, 1.355, 1.398], "birefringence": 0.044, "reflectance_below_the_gap": 0.024, "electronic_polarisability_Å3_per_formula_unit": 5.17, "static_permittivity_tensor": [[3.98, 0, 0.45], [0, 3.24, 0], [0.45, 0, 3.91]], "electronic_permittivity_tensor": [[1.85, 0, -0.04], [0, 1.83, 0], [-0.04, 0, 1.94]], "born_charges_e": [{"site": "Cr", "mean": 2.21, "tensor": [[2.03, -0.04, -0.43], [-0.15, 2.01, 0.05], [-0.3, -0.14, 2.58]]}, {"site": "B", "mean": 2.43, "tensor": [[2.33, 0, 0.35], [0, 2.52, 0], [-0.04, 0, 2.44]]}, {"site": "F1", "mean": -1.03, "tensor": [[-0.81, 0, 0.6], [0, -0.62, 0], [0.59, 0, -1.65]]}, {"site": "F2", "mean": -0.89, "tensor": [[-0.76, 0.28, 0.18], [0.31, -1.14, -0.41], [0.24, -0.42, -0.78]]}, {"site": "F3", "mean": -0.91, "tensor": [[-1.02, -0.33, -0.44], [-0.33, -0.81, -0.33], [-0.36, -0.3, -0.9]]}], "infrared_active_frequencies_cm-1": [57, 68, 107, 135, 144, 157, 193, 197, 267, 280, 344, 405, 454, 505, 516, 552, 556, 778, 957, 1048, 1111], "permittivity_that_each_adds": [0.09, 0.01, 0.02, 0.19, 0.14, 0.11, 0.0, 0.42, 0.07, 0.14, 0.0, 0.05, 0.03, 0.0, 0.0, 0.18, 0.02, 0.01, 0.11, 0.12, 0.11], "other_optical_frequencies_cm-1": [34, 66, 75, 94, 132, 162, 169, 278, 340, 370, 511, 514, 528, 567, 780, 958, 1024, 1154], "highest_polar_longitudinal_frequency_cm-1": 1210}, "ground_state": {"method": "r²SCAN+U", "program": "dft", "energy_above_hull_meV_per_atom": 0, "magnetic_order": "ferromagnetic", "kind_of_order_is_decided_in_this_method": false}, "notes_on_the_results": {"notes": ["Of the 1.83 that the ions add to the mean permittivity, 0.42 comes from the vibration at 197 cm⁻¹ (kinetic energy 57% F and 42% Cr), 0.19 from that at 135 cm⁻¹ (68% F and 29% Cr) and 0.18 from that at 552 cm⁻¹ (75% F and 25% Cr). The polar vibrations' mean frequency, weighted by what each adds and taken over inverse squares, is 204 cm⁻¹. That leaves out those under 68 cm⁻¹, which together add only 0.09.", "The lowest optical vibration's kinetic energy is 96% F, and the highest one's 80% B and 20% F.", "The structure's symmetry forbids piezoelectricity.", "For comparison, the crystal was relaxed again and calculated wholly in PBEsol, with a U of 2.8 eV on Cr. Its volume there is 3.4% larger. Its gap on the k-mesh is then 2.56 eV. That gives a mean electronic permittivity of 1.99 and a static one of 3.99, with the lowest vibration at 44 cm⁻¹. That relaxation, and any run in PBEsol with phonons or Berry phases, count in this record's times, but not in its values.", "The remaining notes are on the crystal's structure and ground state.", "The lowest calculated mixture of competing phases rests on the fitted energy of Cr, with which that metal's compounds are usually off by 0.1 eV for each of its atoms, and seldom by over 0.3. Alloys and other metal-rich compounds of Cr are left out in r²SCAN+U, and one of them might lower the mixture.", "The magnetic order is undecided, since the lowest states are too close to rank with confidence.", "The gap depends on the order: in r²SCAN+U and on the same k-points, another state, with opposed spins and no net moment, has a gap that is 0.07 eV wider."]}, "run_times": {"this_property": ["r²SCAN+U finite-difference Γ-point phonons with their ground state (14 atoms, 100 k-points, spin-polarised): 2.9 min on 16 vCPUs (AMD EPYC).", "r²SCAN+U single point with Berry-phase polarisation, 24 runs (14 atoms, 144 k-points, spin-polarised): 9 to 23 s each on 16 vCPUs, summing to 6.9 min.", "HSE06 single point (14 atoms, 30 k-points, spin-polarised): 1.7 min on 16 vCPUs (AMD EPYC).", "HSE06 DFPT permittivity and Born charges with their ground state (14 atoms, 30 k-points, further k-points of its own for the field's response, spin-polarised): 1.8 min on 32 vCPUs (AMD EPYC).", "PBEsol+U single point, 4 runs (14 atoms, spin-polarised): from 8 s (30 k-points, light settings) to 10 s (45 k-points) on 4 vCPUs (AMD EPYC), summing to 35 s.", "PBEsol+U search for the lowest filling of the orbitals, 2 runs (14 atoms, 18 k-points, spin-polarised, light settings): 5 s each on 4 vCPUs (AMD EPYC).", "PBEsol+U relaxation, 3 runs (14 atoms, spin-polarised): from 12 s (45 k-points, 8 steps) to 13 s (180 k-points, 2 steps) on 16 vCPUs (AMD EPYC), summing to 38 s.", "PBEsol+U single point with band energies, 2 runs (14 atoms, 180 k-points, spin-polarised): 9 s (bands at 5 k-points) and 17 s (bands at 107 k-points) on 16 vCPUs (AMD EPYC).", "PBEsol+U DFPT Γ-point phonons, permittivity and Born charges with their ground state (14 atoms, 100 k-points, further k-points of its own for the field's response, spin-polarised): 70 s on 16 vCPUs (AMD EPYC).", "Together these used 4.7 vCPU-hours."]}}